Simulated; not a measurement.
{"film": "amorphous In–Ga–Zn oxide (In:Ga:Zn = 1:3:6)", "defect": "one H in an oxygen vacancy", "method": "Plane-wave PAW DFT in VASP 6.6.1, with the potentials In_d, Ga_d_GW, Zn, O and H, at 450 eV, in a periodic amorphous cell of about 72 metal atoms, made self-consistent at the one k-point (¼, ¼, ¼). Each run begins with a rough one in PBEsol, which in a charged cell gives a BRMIX warning, as it starts from neutral atoms. Every run is a single point at a structure that r²SCAN relaxed in our DFT code, in a cell that a learned potential had quenched. A defect's structure is a minimum from a search about one site. It needn't be the lowest there, nor its charge the stable one. The cell has one defect for about 100 O, and a uniform background cancels any charge. Its O are matched to the perfect film's by the least movement, which also names any vacant site, and a distance from the defect is from the nearest of that site and its H. r²SCAN and LAK are meta-GGAs, and HSE06 is a screened hybrid. A quadrupole coupling, as NMR sees it, is C_Q = eQV_zz/h, where V_zz is the largest principal value in size of the electric field gradient at the nucleus, with the atoms at rest and no spin. η is that tensor's asymmetry, from 0 to 1, and near 1 the sign of C_Q means little. Q is 2.85783 for ²H, −25.58 for ¹⁷O, 772 for ¹¹⁵In, 107 for ⁷¹Ga and 122 for ⁶⁷Zn, in mb (Pyykkö, Mol. Phys. 116, 1328, 2018), the last good to 8%. The cores are frozen, so their polarisation is left out. The atoms described are any H, any hydroxyl's O, the nearest metal to any H on metal and, where electrons are trapped, the nearby metal or pair of metals whose spheres gain most s electrons in r²SCAN. Beside an H, those must also match the metals that hold the electrons in our DFT code. If that leaves no O or no metal, the most changed one is added, which is that within 4 Å whose 1s level the defect moves most, up or down. In, Ga and Zn count as bonded to O within 2.65, 2.35 and 2.5 Å, and to H within 2.45, 2.2 and 2.25, and H to O within 1.3.", "film's_making": "The film is modelled by 8 cubic, periodic and stoichiometric cells of 154 atoms, with no surface and no hydrogen of their own. A learned potential cooled each from a melt, at 10 K/ps from 1,900 to 700 K, at no pressure. r²SCAN relaxed the cells to zero pressure, though a cube keeps a shear stress of about 1 GPa, and aged them: it put a vacancy (neutral, and +2) or a proton at each O, or a hydride beside each metal atom, relaxed, undid that and relaxed again, and kept any form that was over 0.04 eV lower with no O–O or metal–metal bond. A wider search can still find lower ones. A sputtered or ALD film isn't made so, and its structure may differ.", "known_errors": "Against PySCF's r²SCAN with all electrons in 11 small molecules, the gradients at In, Ga and Zn were on average 10 to 12% too small with the usual potentials, and 2 to 4% with semicore ones, which free the next s and p shells. With either they were about 4% too small at O, and 3% too large at H. In four cells of amorphous InGaZnO₄, semicore potentials raised In's by 10%, Ga's by 9% and Zn's by 4%. No value here is corrected for that. In five defects' cells with the usual potentials, a cutoff of 600 eV or four k-points moved an element's in r²SCAN by under 1% on average. No larger cell was tried, and no second code has repeated a film.", "lab_check": "Against seven measured couplings of Zn, Ga and O in crystalline oxides and hydroxides, r²SCAN's median miss was 20%, which misses our bar of 15%, LAK's 20% and HSE06's 18%. r²SCAN's were 20 to 26% too small at three Ga, 43% at the one Zn, and up to 17% too large at three O. With semicore potentials, which we tried afterwards, its median miss was 18%. We found none at In or H, or in a film.", "series": "Quadrupole couplings: single H atoms in oxygen vacancies in amorphous In–Ga–Zn oxide (In:Ga:Zn = 1:3:6)", "cell": {"name": "cell 8, site 78", "atoms_with_no_defect": "In7 Ga21 Zn42 O84", "side_Å": 12.48, "film's_density_g/cm³": 5.44}, "charge": "−1", "hydrogen_is": "H on metal", "metals_about_the_vacant_site_in_the_perfect_film": "GaZn3", "atoms_within_4_Å_of_the_defect_or_described_below,_by_their_numbers_in_this_cell,_xyz_in_Å": "the vacant site: 0.39 0.24 -0.11; H 153: 0.00 0.00 0.00; Zn 68: -1.50 0.10 0.59; Zn 35: 0.46 -1.66 -0.05; Ga 13: 1.79 0.69 -1.62; O 71: 1.79 -1.18 -1.46; Zn 58: 0.48 2.29 1.61; O 70: -1.40 1.93 1.39; O 128: 1.71 -1.64 1.48; Ga 20: 0.56 2.77 -1.36; O 83: -1.77 -1.48 1.75; O 91: -1.15 2.14 -2.01; O 139: -3.13 -0.49 -0.26; O 148: -0.71 -3.07 -0.55; O 74: 1.73 1.32 2.69; O 87: 0.94 3.53 0.29; O 90: 1.01 0.80 -3.40; Ga 22: 1.61 -0.54 2.95; O 76: -1.67 -0.57 -2.98; O 82: 3.64 0.84 -1.33; Zn 51: -2.43 -2.68 0.34; Ga 11: -0.82 0.96 -3.49; Ga 17: 3.41 -2.03 -1.29; Zn 48: -3.36 -0.16 -2.11", "about_this_form": ["A wider search in r²SCAN has since found a lower form at this site and charge.", "Its H is bonded as at charge +1, and metals nearby trap the two further electrons. Except in Ga-rich films with no In, such forms nearly always lie over their site's form at +1 in HSE06, even with the Fermi level at the conduction edge."], "nuclei": [{"nucleus": "²H of atom 153", "is": "an H on metal", "neighbours_(and_how_many_O_each_metal_has)": "Zn at 1.62 Å (3 O), Zn at 1.73 Å (3 O); nearest O at 2.59 and 2.76 Å", "C_Q_MHz": {"r²SCAN": 0.052, "LAK": 0.054, "HSE06": 0.053}, "η": {"r²SCAN": 0.75, "LAK": 0.76, "HSE06": 0.76}}, {"nucleus": "¹⁷O of atom 90", "is": "the most changed O within 4 Å", "neighbours_(and_how_many_O_each_metal_has)": "Ga at 1.84 Å (4 O), Zn at 1.87 Å (4 O), Ga at 1.95 Å (3 O)", "from_the_defect_Å": 3.39, "in_the_perfect_film": "Ga at 1.85 Å (4 O), Ga at 1.87 Å (4 O), Zn at 1.96 Å (4 O)", "moved_from_there_Å": 0.37, "in_the_perfect_film_in_r²SCAN": {"C_Q_MHz": 4.95, "η": 0.68}, "C_Q_MHz": {"r²SCAN": 4.84, "LAK": 4.52, "HSE06": 4.99}, "η": {"r²SCAN": 0.38, "LAK": 0.41, "HSE06": 0.4}}, {"nucleus": "⁶⁷Zn of atom 68", "is": "the nearest metal to an H on metal", "neighbours": "O at 1.93, 1.98 and 2.00 Å; H at 1.62 Å; nearest metal Zn at 2.72 Å", "from_the_defect_Å": 1.62, "in_the_perfect_film": "O at 1.91, 1.98, 2.00 and 2.01 Å; nearest metal Zn at 2.81 Å", "moved_from_there_Å": 0.16, "in_the_perfect_film_in_r²SCAN": {"C_Q_MHz": -21.2, "η": 0.92}, "C_Q_MHz": {"r²SCAN": -17.0, "LAK": -17.2, "HSE06": -17.7}, "η": {"r²SCAN": 0.93, "LAK": 0.94, "HSE06": 0.89}}, {"nucleus": "⁷¹Ga of atom 13", "is": "a metal with a share of the trapped electrons", "neighbours": "O at 1.88, 1.88 and 1.95 Å; nearest metal Ga at 2.43 Å", "from_the_defect_Å": 2.11, "in_the_perfect_film": "O at 1.85, 1.85, 1.87 and 1.87 Å; nearest metal Zn at 2.91 Å", "moved_from_there_Å": 0.38, "s_electrons_gained_in_r²SCAN": 0.12, "in_the_perfect_film_in_r²SCAN": {"C_Q_MHz": 9.1, "η": 0.97}, "C_Q_MHz": {"r²SCAN": 30.0, "LAK": -30.7, "HSE06": 30.8}, "η": {"r²SCAN": 0.96, "LAK": 1.0, "HSE06": 0.99}}, {"nucleus": "⁷¹Ga of atom 20", "is": "a metal with a share of the trapped electrons", "neighbours": "O at 1.86, 1.91 and 1.93 Å; nearest metal Ga at 2.43 Å", "from_the_defect_Å": 2.82, "in_the_perfect_film": "O at 1.83, 1.85, 1.87 and 1.92 Å; nearest metal Zn at 3.07 Å", "moved_from_there_Å": 1.1, "s_electrons_gained_in_r²SCAN": 0.1, "in_the_perfect_film_in_r²SCAN": {"C_Q_MHz": 15.7, "η": 0.55}, "C_Q_MHz": {"r²SCAN": 22.3, "LAK": 22.9, "HSE06": 23.2}, "η": {"r²SCAN": 0.11, "LAK": 0.21, "HSE06": 0.16}}], "other_atoms_within_4_Å": {"columns": "the atom (and its neighbours), its distance from the defect in Å, C_Q in MHz in the perfect film in r²SCAN, the same here in r²SCAN, LAK and HSE06, and η here in r²SCAN", "rows": ["Zn 35 (3 O and 1 H, was 5 O) 1.73 -30.6 -20.9 -21.0 -21.9 0.38", "O 71 (Ga2Zn, was Ga2Zn2) 2.41 -2.41 -3.58 -3.37 -3.74 0.86", "Zn 58 (3 O, was 4 O) 2.68 16.0 52.0 52.8 52.5 0.13", "O 70 (InZn3) 2.76 1.32 -1.06 -1.08 -0.99 0.38", "O 128 (Ga2Zn) 2.79 4.66 4.90 4.51 5.14 0.49", "O 83 (GaZn2, was GaZn3) 2.89 3.57 4.03 3.77 4.18 0.48", "O 91 (Ga3) 3.09 4.50 5.08 4.80 5.23 0.21", "O 139 (GaZn3) 3.18 2.57 2.59 2.41 2.73 0.93", "O 148 (Zn3) 3.19 3.48 3.43 3.11 3.61 0.23", "O 74 (GaZn3) 3.29 2.39 2.38 2.29 2.45 0.80", "O 87 (GaZn2) 3.36 4.21 4.84 4.59 5.03 0.10", "Ga 22 (4 O) 3.39 6.4 5.8 5.7 5.9 0.48", "O 76 (Ga2Zn) 3.46 4.05 3.72 3.42 3.90 0.67", "O 82 (GaZn2) 3.53 5.34 4.84 4.53 4.99 0.69", "Zn 51 (5 O) 3.63 22.3 18.1 18.6 18.8 0.44", "Ga 11 (4 O) 3.66 16.0 15.2 15.3 15.8 0.16", "Ga 17 (4 O) 3.96 26.2 21.0 21.0 21.6 0.24", "Zn 48 (4 O) 3.98 -15.4 -15.1 -15.3 -15.7 0.52"]}, "run_times": ["r²SCAN ground state, with core levels and field gradients, in VASP, 2 runs (154 atoms): 494 to 637 s each on 16 vCPUs (AMD EPYC).", "LAK ground state, with core levels and field gradients, in VASP (154 atoms): 763 s on 16 vCPUs (AMD EPYC).", "HSE06 ground state, with core levels and field gradients, in VASP (154 atoms): 2,441 s on 16 vCPUs (AMD EPYC)."]}